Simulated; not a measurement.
{"formula": "Ta4FeRh", "space_group": "P4/mcc", "property": "plasma frequency and Fermi velocity", "method": {"name": "r²SCAN", "program": "The DFT code and BoltzTraP2 26.3.1", "known_error": "In our tests on 28 metals, its plasma frequencies missed the measured ones by 13% in the median and were mostly too high, most of all in the magnets Fe and FeSn, at 1.7 and 2.6 times the measured."}, "notes": ["BoltzTraP2 interpolated the bands from 1716 irreducible k-points. The sums over the Fermi surface are at 300 K, without spin–orbit coupling. The plasma frequency is Drude's, unscreened. All electrons are taken to have one mean free path λ, which isn't calculated. Correlations that make electrons heavier are left out.", "These are the figures of the magnetic order that is given, and can change much with that order.", "The remaining notes are on the crystal's structure and ground state.", "r²SCAN puts the magnetic metals Cr, Fe and Co too low in energy beside many of their compounds, so one that has been made can seem unstable, most of all where that element is among its competing phases.", "r²SCAN can give a metal moments that are too large, or that the real one lacks, and can choose the wrong order."], "structure": {"cell": {"a": 6.202, "c": 5.085}, "sites": [["Ta", "8m", 0.1525, 0.3336, 0], ["Fe", "2a", 0, 0, 0.25], ["Rh", "2c", 0.5, 0.5, 0.25]], "relaxed_in": "r²SCAN", "starting_structure": "a calculated one from the Alexandria database"}, "values": {"plasma_frequency_eV": 2.82, "rms_fermi_velocity_1e5_m_per_s": 2.74, "resistivity_times_mean_free_path_1e-16_ohm_m2": 18.4, "lowest_plasma_frequency_eV": 2.58, "highest_plasma_frequency_eV": 3.25, "resistivity_times_mean_free_path_along_best_axis_1e-16_ohm_m2": 15.2, "resistivity_times_mean_free_path_along_worst_axis_1e-16_ohm_m2": 20.5, "spin_polarisation_of_current_percent": 19}, "ground_state": {"method": "r²SCAN", "program": "dft", "energy_above_hull_meV_per_atom": 108, "magnetic_order": "ferromagnetic"}, "notes_on_the_results": {"notes": ["The plasma frequency is 2.58 eV in the ab plane and 3.25 along c, with a root mean square of 2.82.", "The resistivity times λ is 20.5 × 10⁻¹⁶ Ω m² in the ab plane and 15.2 along c, with a harmonic mean of 18.4.", "The mean plasma frequency is 2.18 eV for the majority spin and 1.79 eV for the minority spin, which add in squares. In these sums the two spins have 0.35 and 0.31 states per eV and atom, with root-mean-square velocities of 2.92 and 2.54 × 10⁵ m/s. With one relaxation time, the current's spin polarisation is 19%, in favour of the majority spin."]}, "run_times": {"this_property": ["r²SCAN single point with band energies, 13 runs (12 atoms, 432 k-points, spin-polarised): from 18 s (bands at 48 k-points) to 43 s (bands at 320 k-points) on 16 vCPUs (AMD EPYC), summing to 6.6 min.", "BoltzTraP2, band interpolation and Boltzmann transport, 5 runs (12 atoms): from 5 s (19 bands, 48 irreducible k-points) to 28 s (20 bands, 1,716 irreducible k-points) on 4 vCPUs (Intel Xeon), summing to 58 s.", "Together these used 1.8 vCPU-hours."]}}